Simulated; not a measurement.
{"formula": "TlPuO3(SeO3)", "space_group": "P1", "property": "magnetic ground state among collinear orders", "method": {"name": "r²SCAN", "program": "dft", "known_error": "On compounds of Ce, Yb and the actinides in our tests, it told rightly whether a magnet has a net moment or is an antiferromagnet in 29 of 41, and gave moments to 30 of 43 that have no magnetic order."}, "notes": ["The moments are spins alone, and a site's is that within a sphere whose radius is about 0.4 of its atom's shortest bond.", "A label such as O1 counts that element's sites, in the structure's order.", "The values with spin–orbit coupling rest on a further run, with no atom moved and the spins started along c. All the others leave it out. A small change in an actinide's spin doesn't show that the coupling matters little.", "A partly filled 5f shell has several states in r²SCAN, and a calculation can end in one that is up to 0.1 eV per atom above the lowest, with another gap and another ranking of the magnetic orders.", "The moments on plutonium are the spins alone, without the orbital moment, which opposes the spin and is usually as large or larger. The real moments on plutonium, and their order, may be quite different, or they may vanish.", "r²SCAN puts the filled 5f levels of plutonium too high and the empty ones too low, so the real gap may be much wider than r²SCAN's, as it was by 1.5 to 2 eV in our tests of three dioxides.", "With spin–orbit coupling a gap in r²SCAN is usually too narrow, so it needn't be nearer the real one than the gap without."], "caution": "Some of these results are doubtful; see the notes after them.", "structure": {"cell": {"a": 5.245, "b": 5.934, "c": 6.335, "alpha": 121.63, "beta": 91.7, "gamma": 90.79}, "sites": [["Tl", "1a", 0, 0, 0], ["Pu", "1a", 0.5337, 0.6411, 0.3176], ["Se", "1a", 0.5436, 0.247, 0.5627], ["O", "1a", 0.3311, 0.3623, 0.0672], ["O", "1a", 0.3193, 0.6943, 0.5502], ["O", "1a", 0.3587, 1.0045, 0.3168], ["O", "1a", 0.7366, 0.3584, 0.4221], ["O", "1a", 0.735, 1.0264, 0.5934], ["O", "1a", 0.7659, 0.5983, 0.102]], "relaxed_in": "r²SCAN", "starting_structure": "a calculated one from the Alexandria database"}, "values": {"magnetic_order": "ferromagnetic", "kind_of_order_is_decided_in_this_method": false, "net_moment_μB_per_formula_unit": 1.0, "magnetisation_T": 0.069, "site_moments_μB": {"Pu": 0.98, "O1": -0.11, "O2": -0.05, "O5": -0.04, "O6": -0.05}, "with_spin_orbit": {"sizes_of_spin_moments_μB": {"Pu": 0.92}, "net_spin_moment_μB_per_formula_unit": 0.95}, "without_it_on_the_same_k_points": {"sizes_of_spin_moments_μB": {"Pu": 0.98}, "net_spin_moment_μB_per_formula_unit": 1.0}, "list_of_orders": [{"order": "spins opposed in none of the Pu–Pu pairs at 5.25 Å, all at 5.93 Å and none at 5.99 Å", "energy_meV_per_magnetic_atom": -0.3}, {"order": "spins opposed in none of the Pu–Pu pairs at 5.25 Å, all at 5.93 Å and all at 5.99 Å", "energy_meV_per_magnetic_atom": -0.2}, {"order": "spins opposed in all of the Pu–Pu pairs at 5.25 Å, none at 5.93 Å and all at 5.99 Å", "energy_meV_per_magnetic_atom": -0.2}, {"order": "spins opposed in all of the Pu–Pu pairs at 5.25 Å, none at 5.93 Å and none at 5.99 Å", "energy_meV_per_magnetic_atom": -0.2}, {"order": "parallel spins", "energy_meV_per_magnetic_atom": 0}]}, "ground_state": {"method": "r²SCAN", "program": "dft", "energy_above_hull_meV_per_atom": 154}, "notes_on_the_results": {"notes": ["By their coarse meshes of k-points, the list's energies can be several meV off.", "The lowest orders that were compared lie within 1 meV per magnetic atom of each other, so in this method the crystal would order only below about 10 K, if at all, unless other pairs of spins couple more strongly.", "The magnetic order is undecided, since the lowest states are too close to rank with confidence. One of them has opposed spins and no net moment, and the values are for another.", "No state is clearly lower than this one, of those found from 13 collinear starts. The list's distances and energies, per Pu, are from rougher runs with fewer k-points, on the structure relaxed from parallel spins. With the full k-points, and relaxed only where that promised a gain, the best other state lies 0.3 meV per Pu lower. That is so slight that parallel spins are shown by convention. The gap depends on the order: in r²SCAN and on the same k-points, another state, with opposed spins and no net moment, has a gap that is 0.05 eV wider. The list leaves out further states, from 0.0 up."]}}